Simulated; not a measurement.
{"material": "amorphous Si₇₅Mg₁₉Ca₆ oxide", "family": "silicate glasses and oxynitrides", "design": {"base": "Si", "second": "Mg", "second_percent": 19, "third": "Ca", "third_percent": 6, "fourth": null, "fourth_percent": 0, "nitrogen": 0}, "nominal_atomic_percent": {"Ca": 2.18, "Mg": 6.91, "O": 63.64, "Si": 27.27}, "method": "One cell of this glass, which learned potentials quenched from the melt and DFT then relaxed. One cell's values scatter about the glass's. Springs kept the hot anions from pairing. So fast a quench leaves more disorder than a real glass has, and the composition may really crystallise or unmix. VASP then calculated the cells in r²SCAN+rVV10 at one k-point, without spin. A cell counts as relaxed if no force is over 0.15 eV/Å. A learned potential proposes how the ions follow a strain or a field, and directions in which it slides are pinned. That can leave one cell's modulus a fifth too high. The moduli are Voigt's averages, an upper bound. Neighbours are counted within 1.32 times the cation's usual distance to its three nearest anions, and their means are over the cations. The mean bond length averages each kind of bond's median. The formation energy is from the elements' crystals and molecules, whose runs had their own cutoff and k-meshes, with no correction. The electrons' responses are plain r²SCAN's. The spectrum is of independent electrons on a finer mesh, with the empty bands raised by HSE06's shift. Tauc's line is fitted where α is 30,000 to 200,000 per cm, and no gap is given where it ends well below the cells' lowest transitions. The index is at 633 nm, from ε∞ in a finite field, with that spectrum's dispersion.", "check_against_measurements": {"summary": "Against measurements on dense films and bulk glasses of oxides and oxynitrides, this method's mean error, and its root-mean-square error in a change, were: density 1% low and 5% (45 cases); Young's modulus 18% low and 21% (29 cases); index 1% high and 3% (34 cases); dielectric constant κ 3% low and 37% (76 cases); Tauc gap 13% low and 23% (31 cases, and 1 with no value). Over amorphous materials of all sorts, they were 1% high and 2% for 50 bond lengths, and 1% high and 13% for 53 coordination numbers. No formation energy or thermal conductivity was compared.", "properties": {"density": {"bar": "met", "least_change_taken_as_resolved": "12%"}, "Young's modulus": {"bar": "missed, with an error in a change of 21% (23% among films), against a bar of 11% and 64% for predicting no change", "least_change_taken_as_resolved": "26%"}, "refractive index": {"bar": "missed, with an error in a change of 4.1% among films, against a bar of 3.5% and 19% for predicting no change", "least_change_taken_as_resolved": "7%"}, "dielectric constant κ": {"bar": "missed, with an error in a change of 37% (45% among films), against a bar of 15% and 90% for predicting no change", "least_change_taken_as_resolved": "57%"}, "Tauc gap": {"bar": "missed, with an error in a change of 23%, against a bar of 9% and 39% for predicting no change", "least_change_taken_as_resolved": "26%"}, "mean bond length": {"bar": "missed, with an error in a change of 2.7% among films, against a bar of 2% and 22% for predicting no change", "least_change_taken_as_resolved": "4%"}, "mean coordination number": {"bar": "missed, with an error in a change of 13% (15% among films), against a bar of 10% and 69% for predicting no change", "least_change_taken_as_resolved": "17%"}}}, "atoms_in_the_cell": {"Ca": 2, "Mg": 7, "O": 63, "Si": 27}, "density_g_per_cm3": 2.441, "youngs_modulus_gpa": 58.637, "mean_coordination": 4.111, "mean_bond_length_angstrom": 1.752, "formation_energy_ev_per_atom": -2.964, "static_dielectric_constant": 5.641, "refractive_index": 1.523, "tauc_gap_ev": 6.416, "bulk_modulus_gpa": 35.32, "shear_modulus_gpa": 23.967, "electronic_dielectric_constant": 2.292, "hse06_gap_between_levels_at_gamma_ev": 5.559, "failures": [], "structure_from_the_learned_potential": {"cubic_cell_side_angstrom": 11.149, "positions_angstrom": {"Ca": [[9.906, 10.743, 2.111], [9.577, 1.784, 9.696]], "Mg": [[11.058, 5.628, 7.954], [3.875, 9.691, 1.719], [1.299, 2.778, 8.635], [3.048, 4.646, 6.837], [5.706, 0.89, 4.129], [2.241, 1.426, 0.404], [5.579, 10.37, 7.543]], "O": [[5.257, 10.34, 2.961], [2.573, 6.959, 3.497], [4.94, 11.069, 9.13], [1.068, 4.476, 6.629], [10.846, 3.84, 9.065], [7.594, 10.524, 1.996], [6.357, 6.776, 10.723], [10.526, 2.495, 6.53], [8.691, 0.638, 6.914], [9.586, 8.647, 2.558], [3.777, 6.337, 6.701], [0.75, 10.534, 6.574], [6.837, 8.74, 4.27], [6.833, 6.879, 6.035], [2.042, 7.75, 10.4], [7.379, 4.615, 0.728], [1.333, 9.878, 9.036], [6.987, 9.456, 10.77], [5.178, 8.676, 6.608], [7.67, 5.102, 4.426], [0.627, 8.506, 4.733], [5.15, 4.899, 4.947], [1.006, 2.684, 4.632], [2.365, 5.88, 1.151], [9.493, 5.871, 1.936], [2.35, 9.662, 3.12], [0.47, 5.596, 10.628], [1.153, 0.528, 1.762], [8.765, 3.483, 2.685], [7.359, 9.598, 6.668], [7.481, 0.174, 4.595], [4.927, 0.554, 6.2], [6.659, 8.16, 1.834], [0.291, 10.993, 4.059], [10.25, 4.406, 4.676], [7.781, 5.006, 9.391], [8.377, 2.902, 7.972], [3.193, 8.494, 8.127], [8.868, 0.294, 0.018], [0.309, 1.065, 8.716], [6.756, 4.552, 6.964], [2.938, 3.931, 8.731], [2.614, 0.912, 7.741], [3.999, 2.116, 10.453], [5.487, 2.737, 3.434], [4.606, 5.354, 2.454], [0.22, 7.555, 1.107], [6.208, 0.763, 0.121], [4.872, 2.486, 8.042], [1.162, 2.877, 10.876], [2.788, 1.003, 3.872], [3.636, 11.106, 0.407], [3.034, 8.64, 5.464], [9.59, 9.82, 5.415], [8.769, 7.634, 0.254], [3.118, 3.74, 3.667], [5.333, 4.362, 10.036], [9.304, 5.339, 7.237], [9.861, 3.729, 0.338], [4.041, 7.857, 1.539], [8.31, 2.726, 5.231], [3.301, 2.651, 5.984], [0.758, 7.333, 8.119]], "Si": [[6.575, 8.411, 5.804], [8.104, 4.567, 7.883], [0.027, 9.904, 5.281], [0.084, 4.041, 10.623], [6.561, 5.355, 5.58], [3.488, 6.527, 2.151], [7.421, 10.861, 0.371], [6.656, 5.191, 10.528], [3.711, 7.887, 6.733], [3.99, 1.537, 7.041], [8.854, 4.484, 1.404], [8.756, 3.946, 4.235], [1.235, 11.116, 8.015], [4.745, 0.583, 10.545], [4.299, 3.314, 9.348], [8.272, 10.676, 5.784], [1.658, 0.025, 3.177], [9.794, 7.458, 1.545], [2.579, 2.496, 4.501], [7.179, 7.975, 0.309], [2.148, 8.343, 4.173], [8.946, 2.202, 6.615], [1.322, 6.73, 0.263], [4.724, 4.13, 3.544], [1.756, 8.288, 8.887], [6.602, 9.455, 2.824], [0.138, 3.623, 5.629]]}}, "structure_relaxed_by_dft": {"cubic_cell_side_angstrom": 11.111, "positions_angstrom": {"Ca": [[9.874, 10.733, 2.11], [9.561, 1.79, 9.672]], "Mg": [[11.003, 5.626, 7.895], [3.876, 9.66, 1.71], [1.276, 2.795, 8.559], [3.036, 4.637, 6.791], [5.71, 0.873, 4.127], [2.22, 1.423, 0.408], [5.587, 10.341, 7.524]], "O": [[5.246, 10.301, 2.967], [2.609, 6.912, 3.494], [4.933, 11.056, 9.097], [1.06, 4.463, 6.585], [10.803, 3.857, 9.021], [7.571, 10.503, 1.993], [6.342, 6.789, 10.652], [10.496, 2.481, 6.49], [8.668, 0.617, 6.898], [9.537, 8.638, 2.575], [3.765, 6.33, 6.687], [0.774, 10.464, 6.556], [6.806, 8.671, 4.267], [6.795, 6.83, 6.057], [2.032, 7.729, 10.378], [7.325, 4.63, 0.737], [1.306, 9.858, 9.04], [6.98, 9.452, 10.727], [5.161, 8.655, 6.606], [7.607, 5.079, 4.407], [0.635, 8.434, 4.709], [5.093, 4.863, 4.943], [0.992, 2.676, 4.576], [2.379, 5.85, 1.15], [9.449, 5.859, 1.952], [2.341, 9.611, 3.093], [0.456, 5.592, 10.624], [1.122, 0.515, 1.748], [8.708, 3.457, 2.666], [7.347, 9.542, 6.666], [7.484, 0.127, 4.566], [4.94, 0.557, 6.173], [6.662, 8.138, 1.827], [0.287, 10.93, 4.055], [10.194, 4.396, 4.641], [7.754, 4.984, 9.363], [8.352, 2.876, 7.955], [3.168, 8.497, 8.106], [8.854, 0.321, 0.034], [0.307, 1.081, 8.667], [6.707, 4.501, 6.953], [2.909, 3.933, 8.686], [2.618, 0.899, 7.71], [3.968, 2.124, 10.413], [5.488, 2.706, 3.422], [4.635, 5.326, 2.434], [0.238, 7.536, 1.159], [6.19, 0.797, 0.13], [4.854, 2.5, 8.006], [1.135, 2.861, 10.836], [2.777, 0.982, 3.847], [3.624, 11.077, 0.413], [3.038, 8.633, 5.438], [9.572, 9.732, 5.431], [8.762, 7.614, 0.252], [3.112, 3.71, 3.607], [5.296, 4.373, 10.004], [9.255, 5.308, 7.18], [9.8, 3.732, 0.325], [4.057, 7.827, 1.523], [8.264, 2.703, 5.212], [3.28, 2.639, 5.947], [0.75, 7.319, 8.088]], "Si": [[6.552, 8.362, 5.806], [8.069, 4.537, 7.856], [0.04, 9.83, 5.272], [0.072, 4.041, 10.585], [6.509, 5.318, 5.577], [3.514, 6.494, 2.138], [7.402, 10.854, 0.377], [6.622, 5.197, 10.488], [3.694, 7.882, 6.72], [3.985, 1.536, 7.006], [8.803, 4.48, 1.401], [8.699, 3.927, 4.214], [1.235, 11.079, 7.992], [4.727, 0.601, 10.514], [4.27, 3.324, 9.309], [8.264, 10.607, 5.776], [1.643, 0.008, 3.159], [9.763, 7.444, 1.568], [2.567, 2.48, 4.458], [7.173, 7.968, 0.298], [2.158, 8.298, 4.149], [8.917, 2.18, 6.59], [1.322, 6.714, 0.29], [4.721, 4.098, 3.518], [1.737, 8.274, 8.873], [6.6, 9.422, 2.834], [0.131, 3.613, 5.58]]}}, "run_times": ["melt and quench on the learned potential PET-MAD-S 1.6 (with VASP's single points, to correct its pressure), 6 runs (99 atoms): 7,748 to 8,248 s each on 4 vCPUs (AMD EPYC).", "r²SCAN+rVV10 relaxation in VASP, 6 runs (99 atoms): 340 to 1,232 s each on 16 vCPUs (AMD EPYC).", "r²SCAN response to a field in VASP, 4 runs (99 atoms): 855 to 1,444 s each on 16 vCPUs (AMD EPYC, Intel Xeon).", "r²SCAN+rVV10 force constants in VASP, 4 runs (99 atoms): 600 to 1,283 s each on 16 vCPUs (AMD EPYC).", "r²SCAN+rVV10 elastic constants in VASP, 6 runs (99 atoms): 874 to 1,359 s each on 16 vCPUs (AMD EPYC).", "HSE06 levels in VASP, 4 runs (99 atoms): 120 to 258 s each on 16 vCPUs (AMD EPYC).", "r²SCAN optical spectrum in VASP, 4 runs (99 atoms): 466 to 784 s each on 16 vCPUs (AMD EPYC).", "r²SCAN response to a field in VASP (again, by damped steps, as the Born charges had missed their sum rule) (99 atoms): 2,422 s on 16 vCPUs (AMD EPYC)."]}